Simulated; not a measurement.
{"formula": "LuNbO4", "space_group": "C2/c", "property": "point defect", "of": {"defect": "interstitial O"}, "method": {"name": "r²SCAN supercell at one k-point, searched from several starting structures in PBEsol, corrected for its size, and set against HSE06's band edges", "program": "VASP 6.6.1, with our DFT code for the band edges and the permittivity, and pydefect 0.10.1 for the correction", "known_error": "This sort of defect wasn't checked systematically, but donors' levels deeper than 0.1 eV were 0.4 eV from measured ones on average, and anion vacancies' 0.6 eV, and localised holes were up to 0.8 eV too deep; formation energies were 0.5 eV off for Schottky and Frenkel pairs, nearly all in halides, and a like calculation of neutral oxygen vacancies was 0.8 eV off."}, "notes": ["Charges from +2 to −2 were calculated, in a supercell of 60 atoms whose images lie 9.7 Å apart. There, at one mean-value k-point, away from Γ, VASP relaxed 16 defect structures with PBEsol, and then, with r²SCAN, the best at each charge that the defect held. A relaxation stops, often at its first step in the second functional, once it is predicted to gain under 4 meV more in the first or 8 meV in the second, and that gain is counted. One that runs out of steps may have up to 50 meV left. The size correction (after Kumagai and Oba) uses a static permittivity of 14 to 30 by axis.", "The remaining notes are on the crystal's structure and ground state.", "In a wide-gap oxide of Ti, V, Nb, Ta, Mo or W, the gap in r²SCAN is typically 0 to 15% below the measured edge of absorption, by our tests."], "caution": "Some of these results are doubtful; see the notes after them.", "values": {"host_band_gap_eV": 5.23, "stable_charges": null, "transition_levels": [{"charges": "+2/+1", "above_valence_band_eV": 0.49, "below_conduction_band_eV": 4.74}, {"charges": "+1/0", "above_valence_band_eV": 0.9, "below_conduction_band_eV": 4.33}, {"charges": "0/-1", "above_valence_band_eV": null, "below_conduction_band_eV": null}, {"charges": "-1/-2", "above_valence_band_eV": 2.75, "below_conduction_band_eV": 2.48, "kind": "hole localised at the defect"}], "formation_energy_with_fermi_level_at_valence_band_top_eV": {"+2": 1.34, "+1": 1.83, "0": 2.73, "-1": 5.41, "-2": 8.15}, "formation_energy_with_fermi_level_in_mid_gap_eV": 2.73, "growth_for_these_energies": {"favours_the_defect": "most", "chemical_potentials_from_elements_at_0_K_eV": {"O": -1.1}, "in_equilibrium_with": ["O₂ gas at 1000 K and 1 bar"]}, "opposite_growth": {"chemical_potentials_from_elements_at_0_K_eV": {"O": -4.31}, "in_equilibrium_with": ["solid Lu₂O₃ from the Materials Project", "solid NbO from the Materials Project"], "adds_to_formation_energy_eV": 3.21}, "unpaired_electrons": {"+2": 0, "+1": 1, "0": 0, "-1": 1, "-2": 0}, "capture_of_a_carrier": {"charge_before": -1, "captures": "electron", "zero_phonon_line_eV": 2.48, "relaxation_energy_eV": 1.06, "mean_phonon_energy_meV": 60, "huang_rhys_factor": 17.8, "classical_barrier_to_nonradiative_capture_eV": 0.48, "emission_peak_if_radiative_eV": 1.42, "emission_width_at_300_K_eV": 0.65}}, "structure": {"cell": {"a": 7.014, "b": 10.833, "c": 5.054, "beta": 132.17}, "sites": [["Lu", "4e", 0, 0.1282, 0.25], ["Nb", "4e", 0, 0.6097, 0.25], ["O", "8f", 0.1651, 0.2881, 0.6631], ["O", "8f", 0.2499, 0.0324, 0.793]], "relaxed_in": "r²SCAN", "starting_structure": "a calculated one from the Materials Project"}, "ground_state": {"method": "r²SCAN", "program": "our DFT code", "energy_above_hull_meV_per_atom": 0, "magnetic_order": "none"}, "notes_on_the_results": {"notes": ["Aligned by the mean electrostatic potential, HSE06's valence-band top lies 0.73 eV below r²SCAN's, and its conduction-band bottom 0.45 eV above r²SCAN's, whose gap is 4.04 eV with the supercell's settings. Unless it is said below, a deep level stays put while those edges move, so its depth changes by that edge's shift.", "The level (0/−1) isn't settled, since if the localised hole comes out too deep, it comes out too near the valence band. The crossing (0/−2) doesn't depend on that, and lies 2.71 eV above the valence-band top. At the level (−1/−2) the hole is localised on a pair of O that were 2.32 Å apart. Its energy is taken from the orbital that it empties, in the distorted cell with that orbital filled, since r²SCAN would spread it out, and moves with the valence-band top from r²SCAN to HSE06.", "At a charge of −2, it has 2 Nb at 2.06 to 2.10 Å, 4 O at 2.32 to 2.39 Å and 2 Lu at 2.47 to 2.50 Å. At a charge of 0, it has 1 O at 1.49 Å. At a charge of +1, with one unpaired electron and 69% of the atoms' spin on three O, it has 1 O at 1.43 Å. At a charge of +2, it has 2 O at 1.51 Å. At a charge of −1 the defect has the localised hole. It is shared by two O, which close from 2.32 to 2.06 Å and hold 40% and 32% of its orbital.", "From its element at 0 K, whatever else that would form, it costs 1.10 eV less.", "At a charge of −1 the defect can capture an electron from the conduction-band bottom, which frees 2.48 eV. The atoms then move, by 3.3 amu^½ Å in mass-weighted distance, and give 1.06 eV to phonons, so the emission peaks at 1.42 eV. Of that relaxation, 0.18 eV is the correction for the cell's size, mostly for the ions' polarisation beyond it. The motion and its forces are only those within the cell. By the forces that set off that motion, the phonons' mean energy is 60 meV, and so the Huang–Rhys factor is 18. That makes the band 0.59 eV wide at half its height in the cold, and 0.65 eV at 300 K. The two states' parabolas cross 0.48 eV up, which is the classical barrier to capture without light. Any error in HSE06's gap passes into these energies. Stiff modes rule the phonons' mean energy, so the Huang–Rhys factor is a lower bound. The electron is taken from its band's edge, though by this method it first traps itself in this crystal, by 0.65 eV, which would lower the zero-phonon line by as much. In our tests in GaN, this method's emission peaks were 0.15 to 0.9 eV too low.", "A separate search, for the crystal's doping limits, found this defect lower, with a formation energy at the valence-band top of 13.21 eV at a charge of −3. So which charges are stable isn't settled, nor is any level or energy that this undercuts. By this method a hole also traps itself in the perfect crystal, by 0.30 eV, so no more than the rest of its depth binds it to the defect.", "These numbers aren't settled, and are only for information. The charges that came out stable are +2, +1, 0, −1 and −2. Counted from the valence-band top, the runs put the level (0/−1) at 2.68 eV.", "O₂ is taken as no richer than at 1000 K and 1 bar, and all else is at 0 K. With the Fermi level less than 1.15 eV below the conduction-band bottom its energy is below zero, so it would form until it had pushed the Fermi level back.", "The level (+2/+1) lies inside r²SCAN's own valence band, and would leave the gap if it moved with that edge to HSE06's. The charge −1 is stable by only 0.03 eV, which is within this method's error, so it may not be stable at all. Each charge's spin was chosen in PBEsol, at a k-point that splits degenerate levels, so a higher one may be the true one. Only its likeliest places were calculated, so a lower one may have been missed. Only the nearest neighbours are listed, so longer bonds may be left out. In such a compound of Nb, HSE06's gap may be too wide as well as too narrow, and the levels' depths err with it. The edges' error also passes into the formation energies of charged states, and of those with a shallow or localised carrier."]}, "run_times": {"this_property": ["Our DFT code, r²SCAN single point (12 atoms, 75 k-points): 7 s on 4 vCPUs (AMD EPYC).", "Our DFT code, HSE06 single point with band energies (12 atoms, 45 k-points, bands at 6 k-points): 54 s on 16 vCPUs (AMD EPYC).", "Our DFT code, r²SCAN single point with band energies (12 atoms, 128 k-points, bands at 4 k-points): 8 s on 4 vCPUs (AMD EPYC).", "Our DFT code, r²SCAN DFPT Γ-point phonons, permittivity and Born charges with their ground state (12 atoms, 75 k-points, further k-points of its own for the field's response): 22 s on 16 vCPUs (AMD EPYC).", "pydefect, finite-size charge corrections, 24 runs: 2 to 3 s each on 4 vCPUs, summing to 52 s.", "Its runs, timed or not, include those on the perfect crystal, and any on an element, but not those behind its hull of competing phases."]}}